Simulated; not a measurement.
{"formula": "Al2W3O12", "space_group": "Pbcn", "property": "relaxed structure and ground state", "method": {"name": "RPBE", "program": "dft", "in_general": "The crystal is relaxed with density functional theory in a plane-wave PAW code, using RPBE, a GGA functional, with spin. DFT starts from a learned potential's guess (PET-MAD or PET-OMat) where that lies near the starting structure, and from the starting structure too where the guess goes far. A few collinear magnetic orders are tried wherever a moment survives, and the relaxation keeps the starting symmetry unless such an order lowers it. All this is at 0 K, for perfectly ordered crystals, without zero-point energy, spin–orbit coupling, a Hubbard U or long-range dispersion forces."}, "structure": {"cell": {"a": 12.991, "b": 9.256, "c": 9.331}, "sites": [["Al", "8d", 0.1177, 0.2502, 0.0316], ["W", "4c", 0, 0.5278, 0.25], ["W", "8d", 0.1442, 0.1089, 0.387], ["O", "8d", 0.0242, 0.186, 0.4397], ["O", "8d", 0.0708, 0.3605, 0.8709], ["O", "8d", 0.0888, 0.4157, 0.1539], ["O", "8d", 0.1399, 0.0824, 0.9144], ["O", "8d", 0.1613, 0.1448, 0.1995], ["O", "8d", 0.2455, 0.1867, 0.4923]], "relaxed_in": "RPBE", "starting_structure": "a calculated one from the Materials Project", "before_relaxation": {"space_group": "Pbcn", "cell": {"a": 12.608, "b": 9.087, "c": 9.165}, "sites": [["Al", "8d", 0.1197, 0.2502, 0.035], ["W", "4c", 0, 0.524, 0.25], ["W", "8d", 0.1449, 0.1025, 0.3806], ["O", "8d", 0.02, 0.1808, 0.4262], ["O", "8d", 0.0644, 0.365, 0.8827], ["O", "8d", 0.0966, 0.4091, 0.1653], ["O", "8d", 0.14, 0.0914, 0.9075], ["O", "8d", 0.1708, 0.1366, 0.1924], ["O", "8d", 0.2445, 0.1818, 0.4933]]}}, "values": {"volume_Å3_per_atom": 16.5, "density_g_per_cm3": 4.72, "formation_energy_eV_per_atom": -2.327, "band_gap_eV": 4.43, "least_direct_gap_eV": 4.47, "magnetic_order": "none"}, "notes_on_the_results": {"notes": ["Relaxed Al₂W₃O₁₂: space group Pbcn, 68 atoms in the primitive cell, 16.50 Å³ per atom, 4.72 g/cm³", "Neighbours: Al has 6 O at 1.91 to 1.96 Å [AlO₆ octahedron]. W1 and W2 have 4 O at 1.78 to 1.79 Å [WO₄ tetrahedron]. O1, O2, O3, O4, O5 and O6 have 1 W at 1.78 to 1.79 Å and 1 Al at 1.91 to 1.96 Å (W–O–Al 148 to 170°). The shortest Al–W distance is 3.58 Å.", "Formation energy: −2.327 eV per atom, from fcc Al (space group Fm-3m), bcc W (space group Im-3m) and O₂ molecules.", "Magnetism: no moments survive from a start with parallel spins.", "Band gap (RPBE): 4.43 eV, indirect, from Γ to a point near k = (0, 0.42, 0). At their nearest, the two edges' k-points lie 0.28 Å⁻¹ apart. The least direct gap is 4.47 eV, at Γ. Here k is in the reciprocal axes of the conventional cell."]}, "run_times": {"this_calculation": ["The learned potential PET-MAD, first guess at the structure, which DFT may not use (68 atoms): 32 s on 4 vCPUs (AMD EPYC).", "RPBE single point, 2 runs (68 atoms): 16 s (8 k-points, spin-polarised) and 17 s (36 k-points) on 16 vCPUs (Intel Xeon).", "RPBE relaxation (68 atoms, 8 k-points, 6 steps): 18 s on 16 vCPUs (AMD EPYC).", "RPBE single point with band energies, 3 runs (68 atoms, 8 k-points): from 13 s (bands at 8 k-points) to 34 s (bands at 48 k-points) on 16 vCPUs, summing to 72 s.", "Together these used 35 vCPU-minutes."]}}